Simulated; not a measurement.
{"formula": "BaSeO3", "space_group": "R3c", "property": "spin–orbit splittings at the band edges", "method": {"name": "r²SCAN with spin–orbit coupling", "program": "dft", "known_error": "In our tests on 11 semiconductors with no atom heavier than tellurium, r²SCAN's split-off energies were typically 5% under the measured ones (in Carrier and Wei, arXiv:cond-mat/0403409), while its gaps are usually too narrow, and its spin splittings have had only one test against measurement (Sakano et al., arXiv:1205.3005)."}, "notes": ["The bands, and so the gap, were made self-consistent with spin–orbit coupling, with no atom moved.", "The remaining notes are on the crystal's structure and ground state.", "The gap in r²SCAN is typically 20 to 30% too narrow, by our tests."], "caution": "The crystal's structure or ground state is in some doubt; see the notes after the results.", "values": {"r²SCAN_gap_without_the_coupling_eV": 4.02, "r²SCAN_gap_with_the_coupling_eV": 3.96, "valence_top_at": "Γ", "conduction_bottom_at": "Γ", "valence_spin_splitting_meV": 0, "valence_spin_splitting_coefficient_α_eV_Å": 0.09, "conduction_spin_splitting_meV": 0, "conduction_spin_splitting_coefficient_α_eV_Å": 0.12}, "structure": {"cell": {"a": 6.25, "c": 14.504}, "sites": [["Ba", "6a", 0, 0, 0], ["Se", "6a", 0, 0, 0.2556], ["O", "18b", 0.0636, 0.4634, 0.4769]], "relaxed_in": "r²SCAN", "starting_structure": "a calculated one from the Alexandria database"}, "ground_state": {"method": "r²SCAN", "program": "dft", "energy_above_hull_meV_per_atom": 80, "magnetic_order": "none"}, "notes_on_the_results": {"notes": ["Without the coupling, neither edge is a threefold level that lies clear of the other bands, so no split-off energy is given.", "Spins at the valence edge: the band's two branches lie within 1 meV of each other. Near Γ they part by 2αk, with a linear coefficient α of 0.09 eV Å across [0 0 1] and next to nothing along it. The spins circle round the point at right angles to k, in Rashba's pattern. Their component along any one axis makes up at most 50% of their squared length, with each direction of k weighted by its splitting squared. Rashba's pattern makes up 100% of the spins' squared length, with the same weights.", "Spins at the conduction edge: the band's two branches lie within 1 meV of each other. Near Γ they part by 2αk, with a linear coefficient α of 0.12 eV Å across [0 0 1] and next to nothing along it. The two branches carry next to no spin.", "The remaining notes are on the crystal's structure and ground state.", "The crystal's relaxation moved far from the starting structure.", "The crystal lies 80 meV per atom above another structure of this formula, one from the Materials Project in space group P2_1/m."]}, "run_times": {"this_property": ["r²SCAN+SOC single point with band energies (10 atoms, 4×4×4 k-mesh, with a search for the band edges over many further k-points): 15 s on 16 vCPUs (Intel Xeon)."]}}